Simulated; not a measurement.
{"formula": "PtGe", "space_group": "P6_3/mmc", "property": "electric field gradients and quadrupole couplings", "method": {"name": "r²SCAN", "program": "dft", "known_error": "These runs use's own PAW data, which differ from the ground state's."}, "notes": ["The gradients are for atoms at rest. Vzz is the tensor's principal value of largest size. A coupling is the size of eQVzz/h, for the isotope's tabulated quadrupole moment Q (Stone, IAEA, INDC(NDS)-0833, 2021).", "Spin–orbit coupling is left out, which can move the gradients at and beside Pt. In our tests it moved some heavy elements' by next to nothing, and Bi's in Bi₂Se₃ by over half.", "We haven't compared a gradient at Pt with measurement, so the known error doesn't cover it."], "caution": "Some of these results are doubtful; see the notes after them.", "structure": {"cell": {"a": 3.835, "c": 5.379}, "sites": [["Pt", "2a", 0, 0, 0], ["Ge", "2c", "1/3", "2/3", 0.25]], "relaxed_in": "r²SCAN", "starting_structure": "a calculated one from the Alexandria database"}, "values": {"sites": {"Pt": {"Vzz_1e21_V_per_m2": -14.5, "asymmetry": 0.0, "Vzz_axis": "along c (towards a neighbouring Pt)"}, "Ge": {"Vzz_1e21_V_per_m2": 2.92, "asymmetry": 0.0, "isotope": "73Ge", "quadrupole_coupling_size_MHz": 13.8, "highest_NQR_line_MHz": 2.3}}}, "ground_state": {"method": "r²SCAN", "program": "dft", "energy_above_hull_meV_per_atom": 33, "magnetic_order": "none"}, "notes_on_the_results": {"notes": ["By Löwdin's projections in the DFT code, Pt's d orbitals hold 8.94 electrons, and dxy + dx²−y² − (dxz + dyz)/2 − dz² is +0.11, with z along the axis of Vzz. These counts move charge from anions to cations, so they compare only between sites with like neighbours, and to about 0.03 electron. A positive imbalance makes Vzz more positive, but uneven p orbitals, which aren't counted, often outweigh it.", "The gradient at Pt is what is left of large parts that cancel.", "At Ge, a coarser mesh of k-points may change the gradient by up to a quarter, or by 0.04 × 10²¹ V/m² where it is small.", "The remaining notes are on the crystal's structure and ground state.", "The crystal lies 33 meV per atom above another structure of this formula, a measured one (COD 2107071) in space group Pnma."]}, "run_times": {"this_property": ["r²SCAN single point with electric field gradients (4 atoms, 17,661 k-points): 40 s on 4 vCPUs (Intel Xeon).", "r²SCAN single point with electric field gradients on a coarser k-mesh as a check (4 atoms, 6,615 k-points): 39 s on 4 vCPUs (Intel Xeon).", "r²SCAN single point (4 atoms, 3,757 k-points): 18 s on 4 vCPUs (AMD EPYC).", "Together these used 6.5 vCPU-minutes."]}}